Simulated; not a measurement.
{"formula": "SrScO(AsO4)", "space_group": "C2/c", "property": "relaxed structure and formation energy", "method": {"name": "r²SCAN", "program": "dft", "known_error": "On oxides and halides in our tests, it missed measured formation enthalpies by 0.07 eV per atom and volumes by 1% on average. Its competing phases and elements may have used any of our builds. Put on one zero, their energies agreed within 0.13 meV per atom in nine of ten, but about one magnetic run in fifty ended in another state."}, "notes": ["A learned potential took the relaxation's first steps, and DFT finished it. No distortion of lower symmetry was looked for, except any that an order of spins or orbitals brings, so the crystal may be unstable against one.", "The hull is built from a list of measured and predicted phases of these elements, in the same method. Most of those were relaxed by a learned potential and then loosely by DFT, which in a few left the potential's cell as it was.", "In our tests the cohesive energies of 22 transition metals missed by 0.4 eV per atom on average, and a compound carries its elements' errors in proportion.", "A label such as O1 counts that element's sites, in the structure's order.", "Our list of phases has no other structure of this formula, so none was compared.", "The gap in r²SCAN is typically 20 to 30% too narrow, by our tests."], "structure": {"cell": {"a": 6.966, "b": 9.352, "c": 7.308, "beta": 112.55}, "sites": [["Sr", "4e", 0, 0.3272, 0.25], ["Sc", "4a", 0, 0, 0], ["As", "4e", 0, 0.6804, 0.25], ["O", "4e", 0, 0.0761, 0.25], ["O", "8f", 0.1046, 0.2159, 0.6214], ["O", "8f", 0.1743, 0.4285, 0.9176]], "relaxed_in": "r²SCAN", "before_relaxation": {"source": "a calculated one from the Alexandria database", "space_group": "C2/c", "cell": {"a": 7.073, "b": 9.451, "c": 7.401, "beta": 112.67}, "sites": [["Sr", "4e", 0, 0.3252, 0.25], ["Sc", "4a", 0, 0, 0], ["As", "4e", 0, 0.6792, 0.25], ["O", "4e", 0, 0.0744, 0.25], ["O", "8f", 0.1037, 0.2164, 0.619], ["O", "8f", 0.1753, 0.4312, 0.9174]]}}, "values": {"formation_energy_eV_per_atom": -2.756, "energy_above_hull_meV_per_atom": 30, "cohesive_energy_eV_per_atom": 5.62, "band_gap_eV": 3.57, "gap_is_direct": true, "least_direct_gap_eV": 3.57, "density_g_per_cm3": 4.34, "volume_Å3_per_atom": 13.74, "magnetic_order": "none", "dimensions_of_bonding": 3, "is_polar": false, "nearest_neighbours_Å": {"As–O": 1.69, "Sc–O": 1.96, "Sr–O": 2.35}, "neighbours": {"Sr": "9 O (7 at 2.35 to 2.73 and 2 at 3.25 Å) [2 more O at 3.81 Å]", "Sc": "6 O (2 at 1.96, 2 at 2.21 and 2 at 2.22 Å, the nearest two 180° apart) [ScO₆ octahedron, uneven bonds, angles 86 to 94°]", "As": "4 O (2 at 1.69 and 2 at 1.70 Å) [AsO₄ tetrahedron, angles 106 to 114°]", "O1": "2 Sc at 1.96 Å (137° apart) and 1 Sr at 2.35 Å", "O2": "1 As at 1.70 Å, 1 Sc at 2.21 Å (As–O–Sc 127°) and 2 Sr at 2.58 and 2.73 Å", "O3": "1 As at 1.69 Å, 1 Sc at 2.22 Å (As–O–Sc 139°) and 2 Sr at 2.66 and 3.25 Å"}, "shortest_distances_of_other_pairs_Å": {"Sr–As": 3.3, "Sr–Sc": 3.56, "Sc–Sc": 3.65}, "lowest_mixture_of_other_formulas": [{"formula": "Sr3(AsO4)2", "space_group": "R-3m", "share_of_atoms": 0.542, "formation_energy_eV_per_atom": -2.519, "structure_is_from": "the Materials Project"}, {"formula": "ScAsO4", "space_group": "I4_1/amd", "share_of_atoms": 0.25, "formation_energy_eV_per_atom": -2.471, "structure_is_from": "the Materials Project"}, {"formula": "Sc2O3", "space_group": "Ia-3", "share_of_atoms": 0.208, "formation_energy_eV_per_atom": -3.857, "structure_is_from": "the Materials Project"}], "energy_above_that_mixture_meV_per_atom": 30}, "notes_on_the_results": {"notes": ["Through its 9 O, Sr shares edges with 4 Sr, 4 Sc and 3 As, and corners with 2 Sc and 2 As. Through its 6 O, Sc shares edges with 4 Sr, and corners with 2 Sr, 2 Sc (Sc–O–Sc 137°) and 4 As. Through its 4 O, As shares edges with 3 Sr, and corners with 2 Sr and 4 Sc.", "The formation energy is relative to fcc Sr (ferromagnetic in r²SCAN, unlike the real metal; the moments lower that metal by about 8 meV per Sr atom), hcp Sc (ferromagnetic in r²SCAN, unlike the real metal; the moments lower that metal by about 40 meV per Sc atom), black As (not its usual form) and O₂ molecules.", "No moments survive from a start with parallel spins.", "The band gap is direct, at Γ."]}, "run_times": {"relaxation_and_ground_state": ["The learned potential PET-MAD, first guess at the structure, which DFT may not use (16 atoms): 21 s on 4 vCPUs (AMD EPYC).", "r²SCAN single point (16 atoms, 45 k-points, spin-polarised): 14 s on 4 vCPUs (AMD EPYC).", "r²SCAN single point (16 atoms, 175 k-points): 9 s on 16 vCPUs (AMD EPYC).", "r²SCAN relaxation (16 atoms, 45 k-points, 5 steps): 8 s on 16 vCPUs (AMD EPYC).", "r²SCAN single point with band energies (16 atoms, 45 k-points, bands at 118 k-points): 11 s on 16 vCPUs (AMD EPYC).", "r²SCAN single point with band energies (16 atoms, 45 k-points, bands at 5 k-points): 11 s on 4 vCPUs (AMD EPYC).", "Together these used 11 vCPU-minutes."]}}